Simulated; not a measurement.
{"formula": "RbZnScSe3", "space_group": "Cmcm", "property": "band gap", "method": {"name": "HSE06, without phonons or spin–orbit coupling, but for the values that name the coupling", "program": "dft", "known_error": "In our tests on 150 semiconductors to which it gave 1 to 4 eV, HSE06 missed the measured gap by 0.3 eV on average, and was up to about 1 eV too narrow in ionic ones."}, "notes": ["In our tests on 16 gaps under 4 eV, HSE06 with the coupling was 0.2 eV narrower than measured on average, and it can be 1 eV narrower in an ionic crystal.", "Coordinates of k are in the reciprocal axes of the conventional cell."], "values": {"band_gap_eV": 2.58, "gap_type": "indirect", "valence_top_at": "Γ", "conduction_bottom_at": "zone-boundary point k = (0, 1, 0)", "least_direct_gap_eV": 2.65, "least_direct_gap_at": "Γ", "band_gap_with_spin_orbit_eV": 2.49}, "structure": {"cell": {"a": 3.966, "b": 15.06, "c": 10.442}, "sites": [["Rb", "4c", 0, 0.2546, 0.25], ["Zn", "4c", 0, 0.5387, 0.25], ["Sc", "4a", 0, 0, 0], ["Se", "4c", 0, 0.9398, 0.25], ["Se", "8f", 0, 0.3802, 0.5512]], "relaxed_in": "r²SCAN+rVV10", "starting_structure": "a calculated one, made by putting other elements into a structure from the Materials Project or the Crystallography Open Database and relaxing it with the learned potential PET-OMat"}, "ground_state": {"method": "r²SCAN+rVV10", "program": "dft", "energy_above_hull_meV_per_atom": 0, "band_gap_eV": 1.95, "magnetic_order": "none"}, "notes_on_the_results": {"notes": ["The gap with spin–orbit coupling is HSE06's, less the 0.09 eV that the coupling takes from the gap in r²SCAN on this structure."]}, "run_times": {"this_property": ["HSE06 single point with band energies (12 atoms, 48 k-points, bands at 3 k-points): 38 s on 16 vCPUs (Intel Xeon).", "r²SCAN single point, 2 runs (12 atoms): 14 s (120 k-points) and 15 s (48 k-points) on 4 vCPUs (Intel Xeon).", "r²SCAN single point with band energies (12 atoms, 48 k-points, bands at 66 k-points): 14 s on 16 vCPUs (Intel Xeon).", "r²SCAN single point with band energies (12 atoms, 48 k-points, bands at 18 k-points): 20 s on 4 vCPUs (Intel Xeon).", "r²SCAN+SOC single point with band energies (12 atoms, 48 k-points, with a search for the band edges over many further k-points): 12 s on 16 vCPUs (Intel Xeon).", "Together these used 20 vCPU-minutes.", "Of these, the runs added for a study of the band edges with spin–orbit coupling (methods run: r²SCAN, r²SCAN+SOC) used 10 vCPU-minutes.", "A calculation may also rest on runs that weren't added for it."]}}